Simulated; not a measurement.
{"formula": "LaAg3F6", "space_group": "P2_1/c", "property": "spin–orbit splittings at the band edges", "method": {"name": "r²SCAN with spin–orbit coupling", "program": "dft", "known_error": "In our tests on 11 semiconductors with no atom heavier than tellurium, r²SCAN's split-off energies were typically 5% under the measured ones (in Carrier and Wei, arXiv:cond-mat/0403409), while its gaps are usually too narrow, and its spin splittings have had only one test against measurement (Sakano et al., arXiv:1205.3005)."}, "notes": ["The bands, and so the gap, were made self-consistent with spin–orbit coupling, with no atom moved.", "The crystal has an inversion, which with time reversal keeps every level twofold, so no band's spins are split.", "Coordinates of k are in the reciprocal axes of the conventional cell.", "The remaining notes are on the crystal's structure and ground state.", "r²SCAN puts Cu's and Ag's filled d levels too high, so such a compound's gap is typically 1 to 2 eV too narrow, and can close."], "caution": "The crystal's structure or ground state is in some doubt; see the notes after the results.", "values": {"r²SCAN_gap_without_the_coupling_eV": 1.85, "r²SCAN_gap_with_the_coupling_eV": 1.77, "valence_top_at": "near k = (0.5, 0.08, 0)", "conduction_bottom_at": "Γ", "valence_spin_splitting_meV": 0, "valence_spin_splitting_coefficient_α_eV_Å": 0, "conduction_spin_splitting_meV": 0, "conduction_spin_splitting_coefficient_α_eV_Å": 0}, "structure": {"cell": {"a": 7.295, "b": 5.592, "c": 7.894, "beta": 112.22}, "sites": [["Ag", "2a", 0, 0, 0], ["Ag", "4e", 0.1524, 0.0109, 0.675], ["La", "2d", 0.5, 0, 0.5], ["F", "4e", 0.162, 0.1633, 0.3705], ["F", "4e", 0.239, 0.707, 0.4529], ["F", "4e", 0.4461, 0.2356, 0.2191]], "relaxed_in": "r²SCAN", "starting_structure": "a calculated one from the Alexandria database"}, "ground_state": {"method": "r²SCAN", "program": "dft", "energy_above_hull_meV_per_atom": 98, "magnetic_order": "none"}, "notes_on_the_results": {"notes": ["Without the coupling, neither edge is a threefold level that lies clear of the other bands, so no split-off energy is given.", "The remaining notes are on the crystal's structure and ground state.", "The crystal's relaxation moved far from the starting structure."]}, "run_times": {"this_property": ["r²SCAN+SOC single point with band energies (20 atoms, 36 k-points, with a search for the band edges over many further k-points): 22 s on 16 vCPUs (AMD EPYC)."]}}